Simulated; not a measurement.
{"formula": "RbThSe2F", "space_group": "P2_1/m", "property": "barrier to an ion's migration", "of": {"ion": "Rb", "charge": 1, "mechanism": "vacancy", "path": "the easiest"}, "method": {"name": "HSE06 in a supercell, on paths from nudged elastic bands in the learned potential PET-MAD", "program": "The DFT code, with UPET 0.3.1 and ASE 3.30 for the paths", "known_error": "In our tests on 21 barriers of charged defects in insulators, nearly all of them vacancies, HSE06 missed the measured one by 0.16 eV on average and was too low in 17, where r²SCAN missed by 0.13 eV."}, "notes": ["The barrier is the least energy, above the lowest form of one isolated vacancy, at which the hops that were found join into an endless path. The energy to make the vacancy, its binding to other defects, and zero-point motion are left out.", "The supercell has 60 atoms and repeats every 10.3 Å, with the crystal's lattice held. The vacancy is made by removing Rb⁺, against a uniform background charge, so no polaron goes with it. The lattice is r²SCAN+rVV10's, and HSE06's own could give another barrier. Nothing is added to HSE06 for the dispersion forces that the ground state's method has. The potential has no notion of charge, so its own energies may be those of another charge.", "The potential's own figures and the size corrections come from structures that the learned potential PET-MAD relaxed and DFT didn't. The potential was trained on r²SCAN, and has no notion of charge.", "Each energy has its own size correction, for the strain between the defect and its periodic copies, which the potential finds in a cell of 240 atoms.", "HSE06 samples the supercell's whole zone with one special k-point.", "The search follows a limited number of forms and hops, and can miss a lower path.", "Fixed settings of the search for hops, unless a run says otherwise: BFGS relaxes the defect's forms to 0.015 eV/Å or for 150 steps, whichever comes first. Each hop is first relaxed halfway along, in up to 5 of the roomiest ways past the atoms in between. Only hops that may bear on a barrier, and a few more, get a band, by one of those ways. Another way gets one only if its middle lies below that band's top, so a lower way can be missed. A band starts with 5 to 9 images between its ends, and has springs of 1 eV/Å² and the improved tangent. FIRE moves it to 0.3 eV/Å or for 25 steps, and then, with its top image climbing and looser limits for the others, to 0.04 eV/Å or for 80 steps. A band that passes a resting place is split there. A top image that hasn't settled is then moved on its own, by BFGS. A hop is given up if its ends relax to other places, if over 0.12 eV/Å is left on its top image, or if an atom jumps over 2.2 Å between images. In a larger cell BFGS relaxes each form and saddle to 0.01 eV/Å or for 110 steps, with a saddle kept from moving along its unstable mode, or along its band if none is found. It counts as lost there if its fastest atom's distance to one of its 4 nearest neighbours changes by over 0.3 Å. Any band still running 120 minutes into the search is stopped, and so is any relaxation at 180 minutes.", "Fixed settings of the denser bands in PET-MAD: up to 12 hops that still have no saddle, and may decide the easiest path or the barrier that was asked for, get such bands from two starts, and keep the lower. Those have 7 to 35 images between their ends, whatever number the run has set, and springs of 5 eV/Å². FIRE moves them whole for up to 250 steps, and only then do their top images climb, by BFGS. They are given up 220 minutes into the search, and in this potential the search's other two limits on time are 180 minutes longer than usual.", "Fixed settings of DFT's correction of a hop: it takes up to 10 quasi-Newton steps, which start from the potential's force constants and move no atom over 0.2 Å. They end once the next is predicted to change the energy by under 0.02 eV, or 0.06 after the last that is allowed, and that change is added. A saddle whose first forces reach 0.15 eV/Å (rms) is also tested by a step off it, if any step is left. HSE06 takes its own such steps after the semilocal functional's, from that one's geometry and force constants wherever it has settled the cell.", "The values leave out spin–orbit coupling.", "The remaining notes are on the crystal's structure and ground state.", "The gap in r²SCAN+rVV10 is typically 20 to 30% too narrow, by our tests."], "caution": "Some of these results are doubtful; see the notes after them.", "values": {"barrier_eV": 0.74, "path_crosses_the_crystal": "along b", "hops_calculated_in_DFT": [{"between": "two Rb sites", "length_Å": 4.33, "direction": "along b", "saddle_above_the_lowest_form_eV": 0.74}], "neighbours_of_the_moving_ion": {"at_the_limiting_saddle": "1 F at 2.52 Å and 2 Se at 3.04 to 3.12 Å", "nearest_other_atom_there": "Se at 3.61 Å", "nearest_F_there_had_they_not_moved": "2.35 Å", "nearest_F_when_it_is_on_its_lattice_site": "2 at 2.77 Å"}, "size_correction_in_the_barrier_eV": -0.06, "by_the_learned_potential_alone": {"barrier_eV": 0.92, "energies_along_the_limiting_hop_without_size_correction_eV": [0.0, 0.16, 0.54, 0.88, 0.98, 0.86, 0.48, 0.14, 0.0], "limiting_hop_bows_by_Å": 0.6}}, "structure": {"cell": {"a": 7.89, "b": 4.332, "c": 9.403, "beta": 107.57}, "sites": [["Rb", "2e", 0.2068, 0.25, 0.3034], ["Th", "2e", 0.3086, 0.25, 0.8155], ["Se", "2e", 0.6803, 0.25, 0.3816], ["Se", "2e", 0.6977, 0.25, 0.9685], ["F", "2e", 0.0221, 0.25, 0.7573]], "relaxed_in": "r²SCAN+rVV10", "starting_structure": "a calculated one from the Alexandria database"}, "ground_state": {"method": "r²SCAN+rVV10", "program": "dft", "energy_above_hull_meV_per_atom": 38, "magnetic_order": "none"}, "notes_on_the_results": {"notes": ["For comparison, r²SCAN+rVV10 by the DFT code puts the limiting saddle 0.84 eV above the same form of the vacancy, with the same correction for the cell's size, where HSE06 has 0.74. r²SCAN+rVV10's forces were already small for the vacancy, which it left as the potential had relaxed it.", "On the vacancy as the potential had relaxed it, HSE06 found forces of 0.10 eV/Å (rms), and took 1 step, which moved atoms by up to 0.07 Å. On the saddle as r²SCAN+rVV10 had relaxed it, HSE06 found forces of 0.11 eV/Å (rms), and took 1 step, which moved atoms by up to 0.04 Å.", "Of 4 candidate hops, the potential has a finished band for each. With no correction for the cell's size, it has the limiting hop's top at 0.98 eV. The lowest hops that this calculation left to the potential are one of 5.43 Å, with its top at 1.34 eV; one of 6.02 Å, at 1.65 eV; one of 6.05 Å, at 1.72 eV.", "HSE06's barrier was sought only for the easiest path. In the semilocal functional, the easiest path takes 0.84 eV, and joining hops into one network in all three directions takes 1.41 eV, by a calculation that rests partly on structures which only the potential relaxed. The search tries no hop longer than 6.3 Å, and the 1.41 eV hop is nearly that long, so it may have missed a lower path.", "To the potential this lattice is squeezed, with a mean pressure of 0.8 GPa, which can shift its own values.", "In the supercell the potential has 0.98 eV for the saddle that limits its own easiest path, and on the same structures, with no atom moved, a second potential, PET-OMat, has 0.82 eV."]}, "run_times": {"this_property": ["HSE06 single point, 5 runs: from 15 s (10 atoms, 18 k-points) to 2.8 min (59 atoms, 1 k-point, charged cell) on 16 vCPUs, summing to 6.6 min.", "r²SCAN+rVV10 single point, 4 runs: from 9 s (10 atoms, 18 k-points) to 69 s (59 atoms, 1 k-point, charged cell) on 4 vCPUs (Intel Xeon), summing to 3.4 min.", "The learned potential PET-MAD, relaxations and nudged elastic bands for a vacancy's hops, then single points of the smaller cell in PET-OMat (59 atoms, at least 4 paths, minima and saddles relaxed again with 239 atoms): 3.2 min on 16 vCPUs (AMD EPYC).", "The learned potential PET-MAD, finite-difference Hessian to precondition DFT's steps, 2 runs (59 atoms): 42 to 50 s each on 4 vCPUs (AMD EPYC).", "Together these used 2.9 vCPU-hours."]}}